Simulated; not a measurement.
{"formula": "La2Ir5B4", "space_group": "Fmmm", "property": "Mössbauer parameters", "of": {"nucleus": "193Ir"}, "method": {"name": "r²SCAN", "program": "dft", "known_error": "These runs use's own PAW data, which differ from the ground state's."}, "notes": ["Spin–orbit coupling is left out, which can move the gradients at and beside Ir. In our tests it moved some heavy elements' by next to nothing, and Bi's in Bi₂Se₃ by over half."], "structure": {"cell": {"a": 5.558, "b": 10.099, "c": 11.354}, "sites": [["La", "8i", 0, 0, 0.3585], ["Ir", "4a", 0, 0, 0], ["Ir", "8e", 0.25, 0.25, 0], ["Ir", "8f", 0.25, 0.25, 0.25], ["B", "16m", 0, 0.1615, 0.1299]], "relaxed_in": "r²SCAN", "starting_structure": "a calculated one, made by putting other elements into a structure from the Materials Project or the Crystallography Open Database and relaxing it with the learned potential PET-OMat"}, "values": {"sites": {"Ir1": {"isomer_shift_mm_per_s": 0.24, "quadrupole_splitting_mm_per_s": -3.59, "Vzz_1e21_V_per_m2": -22.2, "asymmetry": 0.55, "Vzz_axis": "along c"}, "Ir2": {"isomer_shift_mm_per_s": -0.26, "quadrupole_splitting_mm_per_s": 2.43, "Vzz_1e21_V_per_m2": 15.7, "asymmetry": 0.14, "Vzz_axis": "along b"}, "Ir3": {"isomer_shift_mm_per_s": 0.81, "quadrupole_splitting_mm_per_s": 2.79, "Vzz_1e21_V_per_m2": 18.0, "asymmetry": 0.14, "Vzz_axis": "along b"}}, "mean_isomer_shift_mm_per_s": 0.27}, "ground_state": {"method": "r²SCAN", "program": "dft", "energy_above_hull_meV_per_atom": 0, "magnetic_order": "none"}, "notes_on_the_results": {"notes": ["The parameters are for atoms at rest. Velocities are for the γ ray of 73 keV. The splitting has the sign of eQVzz, for the ground level's tabulated quadrupole moment Q of +751 mb (Stone, IAEA, INDC(NDS)-0833, 2021). A site's number counts its element's sites in the structure's order.", "By Löwdin's projections in the DFT code, Ir1's d orbitals hold 7.82 electrons, and dxy + dx²−y² − (dxz + dyz)/2 − dz² is +0.02, with z along the axis of Vzz; Ir2's d orbitals hold 7.84 electrons, and dxy + dx²−y² − (dxz + dyz)/2 − dz² is −0.12, with z along the axis of Vzz; Ir3's d orbitals hold 7.80 electrons, and dxy + dx²−y² − (dxz + dyz)/2 − dz² is −0.34, with z along the axis of Vzz. These counts move charge from anions to cations, so they compare only between sites with like neighbours, and to about 0.03 electron. A positive imbalance makes Vzz more positive, but uneven p orbitals, which aren't counted, often outweigh it.", "The isomer shift is against Ir metal, from the density at the nucleus by a straight line that is fitted to the measured shifts of 7 sites. So few sites make the known error itself unsure, and five of them are complex ions, which we calculated in salts of our own choice."]}, "run_times": {"this_property": ["r²SCAN single point with electric field gradients (11 atoms, 1,372 k-points): 27 s on 4 vCPUs (AMD EPYC).", "r²SCAN single point with electric field gradients on a coarser k-mesh as a check (11 atoms, 640 k-points): 34 s on 4 vCPUs (Intel Xeon).", "r²SCAN single point (11 atoms, 640 k-points): 13 s on 16 vCPUs (AMD EPYC).", "Together these used 7.5 vCPU-minutes."]}}